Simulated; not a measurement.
{"formula": "MnNbS5", "space_group": "P2_1/m", "property": "relaxed structure and formation energy", "method": {"name": "r²SCAN+rVV10", "program": "dft", "known_error": "On layered crystals in our tests, it missed measured formation enthalpies by 0.08 eV per atom and volumes by 1.9% on average. Its competing phases and elements may have used one too. Put on one zero, their energies agreed within 0.13 meV per atom in nine of ten, but about one magnetic run in fifty ended in another state."}, "notes": ["The hull is built from a list of measured and predicted phases of these elements, in the same method. Most of those were relaxed by a learned potential and then loosely by DFT, which in a few left the potential's cell as it was.", "In our tests the cohesive energies of 22 transition metals missed by 0.4 eV per atom on average, and a compound carries its elements' errors in proportion.", "The states at the Fermi level are averaged over about 0.1 eV.", "A label such as S1 counts that element's sites, in the structure's order.", "The formation energy is relative to antiferromagnetic δ-Mn (lower in r²SCAN+rVV10 than its usual form), bcc Nb and orthorhombic S₈.", "Our list of phases has no other structure of this formula, so none was compared.", "Without a U, r²SCAN+rVV10 can turn an insulating sulfide or selenide with moments into a metal, as r²SCAN did GaV₄S₈ in our tests, though most such metals had no gap in HSE06 either.", "r²SCAN+rVV10 can give a metal moments that are too large, or that the real one lacks, and can choose the wrong order."], "caution": "Some of these results are doubtful; see the notes after them.", "values": {"formation_energy_eV_per_atom": -0.894, "energy_above_hull_meV_per_atom": 5, "cohesive_energy_eV_per_atom": 4.55, "band_gap_eV": 0.0, "states_at_fermi_level_per_eV_per_atom": 0.38, "unenhanced_sommerfeld_coefficient_mJ_per_K2_per_mol_of_atoms": 0.89, "density_g_per_cm3": 3.81, "volume_Å3_per_atom": 19.17, "magnetic_order": "antiferromagnetic", "kind_of_order_is_decided_in_this_method": true, "net_moment_μB_per_formula_unit": 0.0, "dimensions_of_bonding": 2, "is_polar": false, "nearest_neighbours_Å": {"S–S": 2.05, "Mn–S": 2.34, "Nb–S": 2.5}, "neighbours": {"Mn": "6 S at 2.34 to 2.44 Å [MnS₆ octahedron, angles 83 to 95°]", "Nb": "8 S at 2.50 to 2.60 Å", "S1": "1 Mn at 2.44 Å and 3 Nb (2 at 2.50 and 1 at 2.60 Å)", "S2": "3 Mn (2 at 2.34 and 1 at 2.38 Å)", "S3 and S4": "1 S at 2.05 Å and 2 Nb at 2.53 Å", "S5": "2 Mn at 2.37 Å and 1 Nb at 2.59 Å"}, "shortest_distances_of_other_pairs_Å": {"Mn–Mn": 3.32, "Nb–Nb": 3.37, "Mn–Nb": 3.77}, "lowest_mixture_of_other_formulas": [{"formula": "NbS3", "space_group": "P2_1/m", "share_of_atoms": 0.571, "formation_energy_eV_per_atom": -0.973, "structure_is_from": "the Materials Project"}, {"formula": "MnS2", "space_group": "P-3m1", "share_of_atoms": 0.429, "formation_energy_eV_per_atom": -0.8, "structure_is_by_analogy": true}], "energy_above_that_mixture_meV_per_atom": 5}, "structure": {"cell": {"a": 8.806, "b": 3.365, "c": 9.985, "beta": 114.89}, "sites": [["Mn", "2e", 0.0673, 0.25, 0.3923], ["Nb", "2e", 0.7765, 0.25, 0.8642], ["S", "2e", 0.0118, 0.25, 0.131], ["S", "2e", 0.1325, 0.25, 0.6487], ["S", "2e", 0.3408, 0.25, 1.0154], ["S", "2e", 0.4598, 0.25, 0.2414], ["S", "2e", 0.7369, 0.25, 0.5918]], "relaxed_in": "r²SCAN+rVV10", "before_relaxation": {"source": "a guess, made by putting other elements into a structure that a learned potential had relaxed, and scaling its cell", "space_group": "P2_1/m", "cell": {"a": 9.566, "b": 3.408, "c": 10.007, "beta": 115}, "sites": [["Mn", "2e", 0.0667, 0.25, 0.3933], ["Nb", "2e", 0.782, 0.25, 0.8669], ["S", "2e", 0.0175, 0.25, 0.1345], ["S", "2e", 0.1243, 0.25, 0.6512], ["S", "2e", 0.3197, 0.25, 0.9979], ["S", "2e", 0.4416, 0.25, 0.2513], ["S", "2e", 0.747, 0.25, 0.5872]]}}, "notes_on_the_results": {"notes": ["DFT reaches this structure both by itself and after a learned potential has taken the relaxation's first steps. No distortion of lower symmetry was looked for, except any that an order of spins or orbitals brings, so the crystal may be unstable against one.", "Through its 6 S, Mn shares edges with 4 Mn and 2 Nb, and a corner with 1 Nb. Through its 8 S, Nb shares faces with 2 Nb, edges with 2 Mn and 2 Nb, and a corner with 1 Mn.", "The strongest bonds, judged by their lengths, form layers, and the shortest contact between those is S–S at 3.32 Å.", "A non-collinear magnetic order, of which none was calculated, is likely to be lower.", "In its magnetic order, a distortion strains the crystal by up to 0.3% and shifts atoms by up to 0.03 Å, which is averaged out in the structure that is given."]}, "run_times": {"relaxation_and_ground_state": ["The learned potential PET-OMat, first guess at the structure, which DFT may not use (14 atoms): 11 s on 4 vCPUs (Intel Xeon).", "r²SCAN+rVV10 single point, 2 runs (14 atoms, 40 k-points, spin-polarised): 20 to 21 s each on 4 vCPUs (AMD EPYC).", "r²SCAN+rVV10 single point, 20 runs (spin-polarised, light settings): from 9 s (14 atoms, 168 k-points) to 31 s (28 atoms, 84 k-points) on 16 vCPUs (AMD EPYC), summing to 6.4 min.", "r²SCAN+rVV10 relaxation, 9 runs (spin-polarised): from 16 s (14 atoms, 60 k-points, 5 steps) to 1.8 min (28 atoms, 160 k-points, 5 steps) on 16 vCPUs (AMD EPYC), summing to 7.1 min.", "r²SCAN+rVV10 single point with band energies (28 atoms, 160 k-points, bands at 259 k-points, spin-polarised): 2.5 min on 16 vCPUs (AMD EPYC).", "Together these used 4.3 vCPU-hours."]}}